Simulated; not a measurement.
{"formula": "CaPd2Ag3", "space_group": "P6/mmm", "property": "orbital make-up of the electronic states", "method": {"name": "r²SCAN, with Löwdin's projections of the states", "program": "our DFT code", "known_error": "In our tests on 61 crystals, our DFT code and VASP agreed within 0.05 eV on a centre and 1 point on a share nine times in ten, but another choice of orbitals often changes a share by 10 to 60% of itself, and typically moves a centre by 0.1 eV, or by 0.3 for an early metal's d and 0.7 for a metal's p."}, "notes": ["Our DFT code projects the states on free atoms' orbitals, made orthogonal by Löwdin's method, and our own script averages over energy, so counts and shares are approximate.", "A shell's centre is the mean energy of the middle 80% of its filled states, over all its element's atoms, and its marks are the means around their 10% and 90% points. Its count includes its share of the bonds, so a formally empty shell has one too.", "Energies are from the Fermi level, and states are counted down to −12 eV. A shell may have gaps between its marks, so its centre is a mean and needn't be a level. Weight in a distant band can pull a mark far out, and the centre too.", "Densities of states are of both spins, and are converged to about 5%, except beside narrow peaks and in dips. Those at the Fermi level are averaged over about 0.1 eV, so beside a steep edge they take in its tail.", "The empty d shell of Ca is projected on for the shares, and not for the counts.", "The d shell of Ca is wide enough to take in part of the neighbours' states, so its weight at the Fermi level can be too high."], "caution": "Some of these results are doubtful; see the notes after them.", "structure": {"cell": {"a": 5.435, "c": 4.564}, "sites": [["Ca", "1a", 0, 0, 0], ["Pd", "2c", "1/3", "2/3", 0], ["Ag", "3g", 0.5, 0, 0.5]], "relaxed_in": "r²SCAN", "starting_structure": "a calculated one from the Alexandria database"}, "values": {"filled_shells": {"Pd 4d": {"electrons_per_atom": 9.6, "centre_eV": -2.18, "lower_mark_eV": -4.2, "upper_mark_eV": -1.2}, "Ag 4d": {"electrons_per_atom": 9.9, "centre_eV": -4.72, "lower_mark_eV": -5.9, "upper_mark_eV": -3.0}}, "states_at_the_fermi_level_per_eV_per_atom": 0.28, "mean_states_per_eV_per_atom_in_ranges_from_the_fermi_level": {"−1.5 to 0 eV": 0.61, "−0.3 to 0 eV": 0.3, "0 to 0.3 eV": 0.26, "0 to 1.5 eV": 0.33}, "shares_at_the_fermi_level_percent": {"Pd 4d": 20, "Ca 3d": 11, "Ag 4d": 8, "the rest": 61}, "states_at_the_fermi_level_per_eV_per_atom_of_its_element": {"Ca 3d": 0.19, "Pd 4d": 0.17, "Ag 4d": 0.044}}, "ground_state": {"method": "r²SCAN", "program": "our DFT code", "energy_above_hull_meV_per_atom": 49, "magnetic_order": "none"}, "notes_on_the_results": {"notes": ["Within 1.5 eV of the Fermi level the density of states, per eV and atom and averaged over about 0.1 eV, is highest (1.77) at the lower end of that range. Within 1.5 eV of the Fermi level it is lowest (0.24) at −0.65 eV.", "The rest of the states lies in shells that aren't named, such as most elements' outer s, or in no orbital, as between the atoms. At the Fermi level it is so large that the named shells are a poor description. Most metals' empty p shells aren't projected on, so their neighbours' counts and shares take in part of that weight."]}, "run_times": {"this_property": ["Our DFT code, r²SCAN single point with density of states, 2 runs (6 atoms, 8×8×8 k-mesh, 2,940-point k-mesh for the density of states): 30 to 31 s each on 4 vCPUs (AMD EPYC).", "Of these, the runs added for the analysis of the shells (methods run: r²SCAN) used 2.0 vCPU-minutes.", "Of these, the runs added for the analysis of the Fermi level (methods run: r²SCAN) used 2.1 vCPU-minutes.", "A calculation may also rest on runs that weren't added for it."]}}